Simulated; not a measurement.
{"formula": "Ca3Co4O9", "space_group": "P1", "property": "refractive index and optical absorption", "method": {"name": "r²SCAN+U by independent particles, moved to HSE06's gap, without excitons, local fields, phonons or spin–orbit coupling", "program": "dft", "known_error": "We have no test on magnets, and in our tests on 54 other crystals with direct gaps over 1.2 eV, it missed the refractive index measured below the gap by 3% on average."}, "notes": ["In a magnet one shift for all transitions is crude, and those within an ion's own shell, which colour many such crystals, are missing.", "The onsets share the error of HSE06's gap. In our tests on 44 magnetic insulators of 3d metals, HSE06 missed the measured gap, mostly an edge of absorption, by 0.7 eV on average, and was usually too wide.", "Coordinates of k are in the reciprocal axes of the conventional cell.", "The remaining notes are on the crystal's structure and ground state.", "In our tests on oxides, the gap in r²SCAN with a U missed measured ones by 0.5 eV on average, and was about as often too wide as too narrow.", "r²SCAN+U can choose the wrong magnetic order, or give one to a crystal that really has none.", "With a U, an order of the d orbitals can distort a crystal far more than it really does."], "caution": "The crystal's structure or ground state is in some doubt; see the notes after the results.", "structure": {"cell": {"a": 5.292, "b": 10.953, "c": 11.038, "alpha": 81.24, "beta": 89.99, "gamma": 89.58}, "sites": [["Ca", "1a", 0, 0, 0], ["Ca", "1a", 0.0001, 0.578, 0.5774], ["Ca", "1a", 0.002, 0.8403, 0.3184], ["Ca", "1a", 0.0207, 0.1634, 0.4193], ["Ca", "1a", 0.0237, 0.6772, 0.8967], ["Ca", "1a", 0.0517, 0.3271, 0.0493], ["Ca", "1a", 0.0538, 0.5158, 0.2655], ["Ca", "1a", 0.9584, 0.9201, 0.6586], ["Ca", "1a", 0.9989, 0.2606, 0.7405], ["Co", "1a", 0.4696, 0.1152, 0.6447], ["Co", "1a", 0.471, 0.7243, 0.6724], ["Co", "1a", 0.4728, 0.9033, 0.8702], ["Co", "1a", 0.4729, 0.936, 0.4467], ["Co", "1a", 0.4896, 0.1905, 0.916], ["Co", "1a", 0.4911, 0.6496, 0.4001], ["Co", "1a", 0.5224, 0.066, 0.1894], ["Co", "1a", 0.5241, 0.7857, 0.1306], ["Co", "1a", 0.529, 0.4635, 0.797], ["Co", "1a", 0.5298, 0.3775, 0.5253], ["Co", "1a", 0.5744, 0.3163, 0.2671], ["Co", "1a", 0.5748, 0.5428, 0.0491], ["O", "1a", 0.2415, 0.311, 0.2713], ["O", "1a", 0.245, 0.5254, 0.0464], ["O", "1a", 0.2891, 0.9953, 0.3097], ["O", "1a", 0.2896, 0.8431, 0.0078], ["O", "1a", 0.2918, 0.0223, 0.5539], ["O", "1a", 0.2926, 0.8176, 0.7643], ["O", "1a", 0.2952, 0.2671, 0.5907], ["O", "1a", 0.2951, 0.5747, 0.7284], ["O", "1a", 0.313, 0.3308, 0.866], ["O", "1a", 0.3139, 0.1282, 0.0629], ["O", "1a", 0.3155, 0.5099, 0.4504], ["O", "1a", 0.3161, 0.7093, 0.2518], ["O", "1a", 0.3519, 0.0745, 0.8157], ["O", "1a", 0.3526, 0.7649, 0.5016], ["O", "1a", 0.7211, 0.421, 0.6607], ["O", "1a", 0.7217, 0.9216, 0.1589], ["O", "1a", 0.7408, 0.1628, 0.2525], ["O", "1a", 0.7517, 0.4217, 0.1582], ["O", "1a", 0.7531, 0.679, 0.0736], ["O", "1a", 0.7614, 0.3493, 0.4114], ["O", "1a", 0.7613, 0.4908, 0.9106], ["O", "1a", 0.8027, 0.125, 0.6356], ["O", "1a", 0.8033, 0.9387, 0.4602], ["O", "1a", 0.8042, 0.7147, 0.6832], ["O", "1a", 0.8039, 0.899, 0.859], ["O", "1a", 0.8237, 0.1895, 0.9318], ["O", "1a", 0.8256, 0.6511, 0.3857]], "relaxed_in": "r²SCAN+U (U = 2.3 eV on Co)", "starting_structure": "a calculated one from the Materials Project"}, "values": {"refractive_index_at_long_wavelengths": 2.03, "electronic_permittivity": 4.11, "refractive_index_at_589_nm": 2.13, "refractive_index_at_589_nm_by_polarisation": {"at 28° from b": 2.1, "at 33° from c": 2.11, "at 13° from a": 2.19}, "birefringence_at_long_wavelengths": 0.094, "birefringence_at_589_nm": 0.091, "abbe_number": 11, "onset_of_direct_absorption_at_1_per_μm_eV": 2.98, "onset_above_band_gap_eV": 0.06, "onset_of_direct_absorption_at_10_per_μm_eV": 3.55, "direct_absorption_at_589_nm_per_μm": 0, "efficiency_of_an_ideal_solar_cell_0.5_μm_thick_by_direct_absorption_percent": 4.8}, "ground_state": {"method": "r²SCAN+U", "program": "dft", "energy_above_hull_meV_per_atom": 117, "magnetic_order": "ferrimagnetic"}, "notes_on_the_results": {"notes": ["Every transition is moved up by 1.30 eV, which makes the least direct gap 2.92 eV, as in HSE06. That is also its band gap.", "The transition across r²SCAN+U's least direct gap, at the zone-boundary point k = (0, 0.5, 0.5), is forbidden or nearly so: its Kane energy 2|p|²/m is under 0.01 eV. The first transition at that point whose mean Kane energy is 1 eV or more lies 1.85 eV higher.", "Some polarisation reaches 1 per μm at 2.97 eV, and at 3.11 eV all of them do, a spread of 0.14 eV. The first polarisation lies at 26° from c and the last at 11° from a, 74° apart.", "Up to 10 eV, the mean ε₂, smoothed by 0.1 eV, has peaks of 4.0 at 4.7 eV and 3.1 at 6.7 eV.", "Sunlight (AM1.5G) offers 2.3 mA/cm² above the band gap of 2.92 eV, of which a film 500 nm thick on a mirror, with no reflection at its front, absorbs 2.0. With only the radiative loss of a perfect absorber with that gap, a film's efficiency would be 4.8%.", "The remaining notes are on the crystal's structure and ground state.", "The crystal's relaxation began in space group Cmm2 with 48 atoms in the primitive cell, and didn't keep that symmetry.", "Its opposed Co moments are equal, as in an antiferromagnet, and it counts as ferrimagnetic only because no symmetry relates their sites.", "The electrons with a U may settle in several states, and the search for others didn't end, so a lower one may have been missed."]}, "run_times": {"this_property": ["HSE06 single point with band energies (48 atoms, 12 k-points, bands at 6 k-points, spin-polarised): 8.2 min on 32 vCPUs (Intel Xeon).", "r²SCAN+U single point with independent-particle optics (48 atoms, 63 k-points, 471 bands, k·p interpolation between the k-points, spin-polarised): 23 min on 16 vCPUs (Intel Xeon).", "r²SCAN+U single point with independent-particle optics (48 atoms, 63 k-points, 1 k-point for the optics, 172 empty bands, spin-polarised): 62 min on 16 vCPUs (Intel Xeon).", "Together these used 27 vCPU-hours."]}}